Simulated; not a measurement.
{"formula": "GeSe", "space_group": "Pnma", "property": "point defect", "of": {"defect": "interstitial Se"}, "method": {"name": "r²SCAN+rVV10 supercell at one k-point, searched from several starting structures in PBEsol, corrected for its size, and set against HSE06's band edges", "program": "VASP 6.6.1, with our DFT code for the band edges and the permittivity, and pydefect 0.10.1 for the correction", "known_error": "This sort of defect wasn't checked systematically, but donors' levels deeper than 0.1 eV were 0.4 eV from measured ones on average, and anion vacancies' 0.6 eV; formation energies were 0.5 eV off for Schottky and Frenkel pairs, nearly all in halides, and a like calculation of neutral oxygen vacancies was 0.8 eV off."}, "notes": ["Charges from +2 to −2 were calculated, in a supercell of 48 atoms whose images lie 9.9 Å apart. There, at one mean-value k-point, away from Γ, VASP relaxed 24 defect structures with PBEsol, and then, with r²SCAN+rVV10, the best at each charge that the defect held. A relaxation stops, often at its first step in the second functional, once it is predicted to gain under 4 meV more in the first or 8 meV in the second, and that gain is counted. One that runs out of steps may have up to 50 meV left. The size correction (after Kumagai and Oba) uses a static permittivity of 17 to 22 by axis.", "Each charge's spin was chosen in PBEsol, at a k-point that splits degenerate levels, so a higher one may be the true one. Only the nearest neighbours are listed, so longer bonds may be left out.", "The remaining notes are on the crystal's structure and ground state.", "A real form can lie above another if it is made at high pressure or temperature. DFT can also misrank two forms, as r²SCAN puts rutile above anatase, and hcp Co above bcc."], "caution": "Some of these results are doubtful; see the notes after them.", "values": {"stable_charges": null, "transition_levels": null, "formation_energy_with_fermi_level_at_valence_band_top_eV": null, "formation_energy_with_fermi_level_in_mid_gap_eV": null}, "structure": {"cell": {"a": 10.957, "b": 3.798, "c": 4.547}, "sites": [["Ge", "4c", 0.1242, 0.25, 0.1164], ["Se", "4c", 0.3518, 0.25, 0.9896]], "relaxed_in": "r²SCAN+rVV10", "starting_structure": "a measured one from the Crystallography Open Database"}, "ground_state": {"method": "r²SCAN+rVV10", "program": "our DFT code", "energy_above_hull_meV_per_atom": 29, "magnetic_order": "none"}, "notes_on_the_results": {"notes": ["The band edges are HSE06's, by our DFT code, 1.4 eV apart. Aligned by the mean electrostatic potential, HSE06's valence-band top lies 0.13 eV below r²SCAN+rVV10's, and its conduction-band bottom 0.20 eV above r²SCAN+rVV10's, whose gap is 1.02 eV with the supercell's settings. Unless it is said below, a deep level stays put while those edges move, so its depth changes by that edge's shift.", "The defect's levels aren't settled, since at a charge of +2, −1 and −2 the whole cell rearranged. Started from the same rearrangement, the perfect supercell gains nothing that matters in PBEsol, so the rearrangement is the defect's own, and reaches too far for this cell.", "The study goes on without counting those runs of the defect, so none of the numbers below is settled. That leaves no calculated state at a charge of −1, though one there may be stable. It may lie far lower, so any formation energy below may be far too high, and any charge beyond those that were calculated is a guess. As the Fermi level rises through the gap, the defect's charge goes from +2 to 0, then −2. (+2/0) lies 0.17 eV above the valence-band top and 1.19 eV below the conduction-band bottom. It takes more than one electron at once (negative U), and there the charge +1 lies 0.18 eV higher. (0/−2) isn't settled: at a charge of −1, a state that holds its hole may be missing. Whatever that state's energy, the charges 0 and −2 cross 1.23 eV above the valence-band top and 0.13 eV below the conduction-band bottom. The charge of 0 may not be stable at all, since the state at a charge of −1 may lie lower.", "At a charge of −2, it has 3 Ge at 2.44 to 2.65 Å and 1 Se at 2.86 Å, and one Ge atom has moved 1.5 Å towards it. At a charge of 0, it has 1 Se at 2.38 Å and 3 Ge at 2.52 to 2.86 Å, and one Se atom has moved 1.0 Å away from it. At a charge of +2, it has 1 Se at 2.40 Å and 3 Ge at 2.42 to 2.92 Å, and 2 Ge atoms have moved 0.7 to 0.8 Å off their sites.", "Formation energy, not settled: 1.77 eV with the Fermi level in mid-gap (1.44 eV at the valence-band top and 1.52 eV at the conduction-band bottom), under the conditions of growth that favour the defect most, with a chemical potential, counted from the element at 0 K, of −0.45 eV for Se, in equilibrium with solid GeSe₂ from the Materials Project. These energies put the crystal 13 meV per atom above its competing phases of other formulas, which is within the functional's error, so it is taken as level with them, which narrows the chemical potentials' range or fixes them.", "At a charge of +2 the defect can capture an electron from the conduction-band bottom, which frees 1.01 eV. Its luminescence isn't settled, since its levels aren't, so these numbers are only for information. The atoms then rearrange, by 58.2 amu^½ Å in mass-weighted distance, and give 0.63 eV to phonons, so the emission peaks at 0.38 eV. Of that relaxation, 0.05 eV is the correction for the cell's size, mostly for the ions' polarisation beyond it. The motion and its forces are only those within the cell. An atom moves by 1.5 Å or more, so that distance is too long if a like site lies nearer. By the forces that set off that motion, the phonons' mean energy is 12 meV, and so the Huang–Rhys factor is 52. That makes the band 0.21 eV wide at half its height in the cold, and 0.43 eV at 300 K. The two states' parabolas cross 0.06 eV up, which is the classical barrier to capture without light. Any error in HSE06's gap passes into these energies. This capture is at the level (+2/+1), 0.34 eV above the valence-band top and 1.01 eV below the conduction-band bottom. That isn't among the levels above, since the state at a charge of +1 misses being stable by 0.18 eV where it comes nearest. In that state, with one unpaired electron and 41% of the atoms' spin on three Se and one Ge, it has 1 Se at 2.37 Å and 3 Ge at 2.52 to 2.84 Å, and one Se atom has moved 1.0 Å away from it.", "At a charge of +2, −1 and −2 at least one starting structure didn't settle, or rearranged the whole cell, and is left out. That near the valence-band top, and at so high a charge, (+2/0) may not lie in the gap at all, given the error of the correction for the cell's size.", "These further numbers aren't settled. States at a charge of +2, −1 and −2 aren't counted, since the whole cell rearranged. If they are counted, then by r²SCAN+rVV10's own states, at +2, +1, 0, −1 and −2, the metastable (−1/−2) lies 0.00 eV above the valence-band top, (+2/0) lies 0.23 eV above the valence-band top, (0/−2) lies 0.43 eV below the conduction-band bottom and the uncounted state at a charge of −1 misses being stable by 0.93 eV.", "The remaining notes are on the crystal's structure and ground state.", "The crystal lies 29 meV per atom above another structure of this formula, one from Alexandria in space group R-3m.", "At its size, the gap in r²SCAN+rVV10 is typically 20 to 40% too narrow, by our tests, and can be under half the real one."]}, "run_times": {"this_property": ["Our DFT code, r²SCAN single point, 2 runs (8 atoms): 8 s (60 k-points) and 13 s (210 k-points) on 4 vCPUs (AMD EPYC).", "Our DFT code, r²SCAN single point with band energies, 3 runs (8 atoms): from 5 s (120 k-points, bands at 4 k-points) to 14 s (60 k-points, bands at 84 k-points) on 4 vCPUs (AMD EPYC), summing to 28 s.", "Our DFT code, HSE06 single point with band energies (8 atoms, 108 k-points, bands at 6 k-points): 1.9 min on 16 vCPUs (AMD EPYC).", "Our DFT code, r²SCAN DFPT Γ-point phonons, permittivity and Born charges with their ground state (8 atoms, 120 k-points, 576-point k-mesh for the density and further k-points of its own for the field's response): 93 s on 16 vCPUs (AMD EPYC).", "pydefect, finite-size charge corrections, 25 runs: 2 to 4 s each on 4 vCPUs, summing to 70 s.", "Its runs, timed or not, include those on the perfect crystal, and any on an element, but not those behind its hull of competing phases."]}}